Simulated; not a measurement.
{"formula": "C16H28N6O18P4Zn2", "space_group": "P-1", "property": "band gap", "method": {"name": "HSE06, without phonons or spin–orbit coupling, but for the values that name the coupling", "program": "dft", "known_error": "In our tests on crystals other than halides to which it gave 4 to 6 eV, HSE06 missed 14 measured band gaps by 0.4 eV on average, nearly always too narrow, and 28 edges of absorption by as much, either way."}, "notes": ["Coordinates of k are in the reciprocal axes of the conventional cell."], "structure": {"cell": {"a": 8.77, "b": 8.834, "c": 10.054, "alpha": 76.34, "beta": 71.02, "gamma": 68.49}, "sites": [["N", "2i", 0.0154, 0.1534, 0.2109], ["N", "2i", 0.1527, 0.0541, 0.0133], ["N", "2i", 0.447, 0.4946, 0.1501], ["H", "2i", 0.0345, 0.5916, 0.8675], ["H", "2i", 0.0272, 0.7671, 0.5983], ["H", "2i", 0.0394, 0.9662, 0.5874], ["H", "2i", 0.1104, 0.8934, 0.2098], ["H", "2i", 0.1388, 0.2804, 0.8733], ["H", "2i", 0.2196, 0.9658, 0.941], ["H", "2i", 0.2485, 0.5907, 0.0499], ["H", "2i", 0.2709, 0.3898, 0.1455], ["H", "2i", 0.3488, 0.5218, 0.6319], ["H", "2i", 0.3738, 0.389, 0.8776], ["H", "2i", 0.3842, 1.0167, 0.3607], ["H", "2i", 0.3747, 0.5469, 0.2435], ["H", "2i", 0.4619, 0.7229, 0.0359], ["H", "2i", 0.4686, 0.6193, 0.8248], ["Zn", "2i", 0.2854, 0.2586, 0.5373], ["C", "2i", 0.0229, 0.285, 0.1062], ["C", "2i", 0.0233, 0.4814, 0.4233], ["C", "2i", 0.0734, 0.8404, 0.6394], ["C", "2i", 0.095, 0.0152, 0.1518], ["C", "2i", 0.1089, 0.222, 0.9813], ["C", "2i", 0.2671, 0.7705, 0.6141], ["C", "2i", 0.3391, 0.4713, 0.074], ["C", "2i", 0.4505, 0.3981, 0.9397], ["P", "2i", 0.3407, 0.8951, 0.6903], ["P", "2i", 0.3624, 0.764, 0.4215], ["O", "2i", 0.0764, 0.4345, 0.6512], ["O", "2i", 0.1581, 0.3663, 0.3855], ["O", "2i", 0.2298, 0.073, 0.6675], ["O", "2i", 0.2772, 0.678, 0.3704], ["O", "2i", 0.3146, 0.8263, 0.847], ["O", "2i", 0.3192, 0.9481, 0.3502], ["O", "2i", 0.3153, 0.61, 0.6895], ["O", "2i", 0.4463, 0.3173, 0.6], ["O", "2i", 0.4702, 0.1323, 0.3826]], "relaxed_in": "r²SCAN+rVV10", "starting_structure": "a measured one from the Crystallography Open Database"}, "values": {"band_gap_eV": 5.42, "gap_type": "indirect, but nearly direct", "valence_top_at": "zone-boundary point k = (0.5, 0, 0)", "conduction_bottom_at": "zone-boundary point k = (0, 0, 0.5)", "least_direct_gap_eV": 5.44, "least_direct_gap_at": "Γ", "band_gap_with_spin_orbit_eV": 5.42}, "ground_state": {"method": "r²SCAN+rVV10", "program": "dft", "energy_above_hull_meV_per_atom": 198, "band_gap_eV": 4.05, "magnetic_order": "none"}, "notes_on_the_results": {"notes": ["Spin–orbit coupling doesn't change the gap in r²SCAN on this structure, and so is taken not to change HSE06's."]}, "run_times": {"this_property": ["HSE06 single point with band energies (74 atoms, 12 k-points, bands at 6 k-points): 42 s on 32 vCPUs (AMD EPYC).", "r²SCAN single point, 2 runs (74 atoms): 12 s (18 k-points) and 32 s (80 k-points) on 16 vCPUs (AMD EPYC).", "r²SCAN single point with band energies, 2 runs (74 atoms, 18 k-points): 23 s (bands at 31 k-points) and 40 s (bands at 68 k-points) on 16 vCPUs (AMD EPYC).", "r²SCAN+SOC single point with band energies (74 atoms, 18 k-points, with a search for the band edges over many further k-points): 42 s on 16 vCPUs (AMD EPYC).", "Together these used 62 vCPU-minutes.", "Of these, the runs added for a study of the band edges with spin–orbit coupling (methods run: r²SCAN, r²SCAN+SOC) used 40 vCPU-minutes.", "A calculation may also rest on runs that weren't added for it."]}}